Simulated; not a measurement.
{"formula": "V4Rh5Cu", "space_group": "P4/mmm", "property": "relaxed structure and formation energy", "method": {"name": "r²SCAN", "program": "dft", "known_error": "On magnetic metals in our tests, it missed measured formation enthalpies by 0.08 eV per atom and volumes by 2% on average. Its competing phases and elements may have used any of our builds. Put on one zero, their energies agreed within 0.13 meV per atom in nine of ten, but about one magnetic run in fifty ended in another state."}, "notes": ["A learned potential took the relaxation's first steps, and DFT finished it. No distortion of lower symmetry was looked for, except any that an order of spins or orbitals brings, so the crystal may be unstable against one.", "The hull is built from a list of measured and predicted phases of these elements, in the same method. Most of those were relaxed by a learned potential and then loosely by DFT, which in a few left the potential's cell as it was.", "In our tests the cohesive energies of 22 transition metals missed by 0.4 eV per atom on average, and a compound carries its elements' errors in proportion.", "The states at the Fermi level are averaged over about 0.1 eV.", "A label such as V1 counts that element's sites, in the structure's order.", "The formation energy is relative to bcc V, fcc Rh and fcc Cu.", "Our list of phases has no other structure of this formula, so none was compared.", "r²SCAN can give a metal moments that are too large, or that the real one lacks, and can choose the wrong order."], "caution": "Some of these results are doubtful; see the notes after them.", "structure": {"cell": {"a": 2.753, "c": 17.665}, "sites": [["V", "2g", 0, 0, 0.1016], ["V", "2g", 0, 0, 0.3055], ["Rh", "1c", 0.5, 0.5, 0], ["Rh", "2h", 0.5, 0.5, 0.2027], ["Rh", "2h", 0.5, 0.5, 0.3994], ["Cu", "1b", 0, 0, 0.5]], "relaxed_in": "r²SCAN", "before_relaxation": {"source": "a calculated one from the Alexandria database", "space_group": "P4/mmm", "cell": {"a": 2.757, "c": 18.035}, "sites": [["V", "2g", 0, 0, 0.101], ["V", "2g", 0, 0, 0.3033], ["Rh", "1c", 0.5, 0.5, 0], ["Rh", "2h", 0.5, 0.5, 0.2022], ["Rh", "2h", 0.5, 0.5, 0.3979], ["Cu", "1b", 0, 0, 0.5]]}}, "values": {"formation_energy_eV_per_atom": -0.338, "energy_above_hull_meV_per_atom": 58, "cohesive_energy_eV_per_atom": 5.32, "band_gap_eV": 0.0, "states_at_fermi_level_per_eV_per_atom": 0.84, "unenhanced_sommerfeld_coefficient_mJ_per_K2_per_mol_of_atoms": 1.97, "density_g_per_cm3": 9.69, "volume_Å3_per_atom": 13.39, "magnetic_order": "antiferromagnetic", "kind_of_order_is_decided_in_this_method": false, "net_moment_μB_per_formula_unit": 0.0, "dimensions_of_bonding": 3, "is_polar": false, "nearest_neighbours_Å": {"V–Rh": 2.56, "Rh–Cu": 2.64}, "neighbours": {"V1": "8 Rh (4 at 2.64 and 4 at 2.65 Å) and 4 V at 2.75 Å [cuboctahedron]", "V2": "8 Rh (4 at 2.56 and 4 at 2.66 Å) and 4 V at 2.75 Å [cuboctahedron]", "Rh1": "8 V at 2.65 Å and 4 Rh at 2.75 Å [cuboctahedron]", "Rh2": "8 V (4 at 2.64 and 4 at 2.66 Å) and 4 Rh at 2.75 Å [cuboctahedron]", "Rh3": "4 V at 2.56 Å, 4 Cu at 2.64 Å and 4 Rh at 2.75 Å [cuboctahedron]", "Cu": "8 Rh at 2.64 Å and 4 Cu at 2.75 Å [cuboctahedron]"}, "shortest_distances_of_other_pairs_Å": {"V–Cu": 3.44}, "lowest_mixture_of_other_formulas": [{"formula": "VRh", "space_group": "Cmmm", "share_of_atoms": 0.6, "formation_energy_eV_per_atom": -0.442, "structure_is_from": "the Materials Project"}, {"formula": "VRh2Cu", "space_group": "Fm-3m", "share_of_atoms": 0.4, "formation_energy_eV_per_atom": -0.328, "structure_is_from": "the Materials Project"}], "energy_above_that_mixture_meV_per_atom": 58}, "notes_on_the_results": {"notes": ["The magnetic order is undecided, since the lowest states are too close to rank with confidence.", "In its magnetic order, a distortion shifts atoms by up to 0.02 Å, which is averaged out in the structure that is given."]}, "run_times": {"relaxation_and_ground_state": ["The learned potential PET-OMat, first guess at the structure, which DFT may not use (10 atoms): 9 s on 4 vCPUs (Intel Xeon).", "r²SCAN single point, 11 runs (10 atoms): from 11 s (392 k-points, light settings) to 51 s (676 k-points, spin-polarised) on 4 vCPUs (AMD EPYC), summing to 4.9 min.", "r²SCAN single point, 21 runs (spin-polarised): from 13 s (20 atoms, 196 k-points, light settings) to 2.3 min (40 atoms, 200 k-points) on 16 vCPUs, summing to 13 min.", "r²SCAN relaxation, 9 runs (spin-polarised): from 17 s (10 atoms, 676 k-points, 4 steps) to 76 s (40 atoms, 80 k-points, 5 steps) on 16 vCPUs (AMD EPYC), summing to 5.8 min.", "r²SCAN single point, 6 runs (20 atoms, spin-polarised, light settings): from 2.0 min to 3.9 min (both of those: 200 k-points) on 16 vCPUs (AMD EPYC), summing to 18 min.", "r²SCAN single point with band energies (40 atoms, 200 k-points, bands at 118 k-points, spin-polarised): 4.0 min on 16 vCPUs (AMD EPYC).", "Together these used 11 vCPU-hours."]}}